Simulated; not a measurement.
{"formula": "Ca2InAlSe5", "space_group": "Cmc2_1", "property": "refractive index and optical absorption", "method": {"name": "r²SCAN+rVV10 by independent particles, moved to HSE06's gap, without excitons, local fields, phonons or spin–orbit coupling", "program": "dft", "known_error": "In our tests on 54 crystals with direct gaps over 1.2 eV, it missed the refractive index measured below the gap by 3% on average, while Abbe numbers were about a quarter too high, and absorption near the edge was often only half the measured."}, "notes": ["The onsets share the error of HSE06's gap. In our tests on 150 semiconductors to which it gave 1 to 4 eV, HSE06 missed the measured gap by 0.3 eV on average, and was up to about 1 eV too narrow in ionic ones.", "The remaining notes are on the crystal's structure and ground state.", "The gap in r²SCAN+rVV10 is typically 20 to 30% too narrow, by our tests."], "structure": {"cell": {"a": 3.936, "b": 17.817, "c": 12.493}, "sites": [["Ca", "4a", 0, 0.1085, 0], ["Ca", "4a", 0, 0.1259, 0.3525], ["In", "4a", 0, 0.2141, 0.6382], ["Al", "4a", 0, 0.4402, 0.2378], ["Se", "4a", 0, 0.0447, 0.628], ["Se", "4a", 0, 0.2821, 0.9887], ["Se", "4a", 0, 0.3114, 0.2929], ["Se", "4a", 0, 0.3608, 0.6705], ["Se", "4a", 0, 0.5026, 0.4018]], "relaxed_in": "r²SCAN+rVV10", "starting_structure": "a calculated one from the Alexandria database"}, "values": {"refractive_index_at_long_wavelengths": 2.6, "electronic_permittivity": 6.76, "refractive_index_at_589_nm": 2.86, "refractive_index_at_589_nm_by_polarisation": {"along a": 2.84, "along b": 2.82, "along c": 2.91}, "birefringence_at_long_wavelengths": 0.04, "birefringence_at_589_nm": 0.082, "abbe_number": null, "onset_of_direct_absorption_at_1_per_μm_eV": 2.35, "onset_above_band_gap_eV": 0.18, "onset_of_direct_absorption_at_10_per_μm_eV": 2.77, "direct_absorption_at_589_nm_per_μm": 0, "efficiency_of_an_ideal_solar_cell_0.5_μm_thick_by_direct_absorption_percent": 14.5}, "ground_state": {"method": "r²SCAN+rVV10", "program": "dft", "energy_above_hull_meV_per_atom": 36, "magnetic_order": "none"}, "notes_on_the_results": {"notes": ["Every transition is moved up by 0.34 eV, which makes the least direct gap 2.20 eV, as in HSE06. The band gap in HSE06 is 2.16 eV, and without phonons nothing is absorbed between the two.", "The transition across r²SCAN+rVV10's least direct gap, at Γ, is forbidden or nearly so: its Kane energy 2|p|²/m is under 0.01 eV. The first transition at that point whose mean Kane energy is 1 eV or more lies 0.07 eV higher.", "Some polarisation reaches 1 per μm at 2.27 eV, and at 2.45 eV all of them do, a spread of 0.18 eV. By axis, it is first reached at 2.37 eV along a, 2.45 eV along b and 2.27 eV along c.", "Up to 9 eV, the mean ε₂, smoothed by 0.1 eV, has a peak of 13 at 5.8 eV.", "The mean index rises by 0.3121 from 656 to 486 nm, for an Abbe number of 6.0, which doesn't count, since the crystal absorbs at or near those wavelengths.", "Sunlight (AM1.5G) offers 11.2 mA/cm² above the band gap of 2.16 eV, of which a film 500 nm thick on a mirror, with no reflection at its front, absorbs 8.5. With only the radiative loss of a perfect absorber with that gap, a film's efficiency would be 14.5%."]}, "run_times": {"this_property": ["HSE06 single point with band energies (18 atoms, 24 k-points, bands at 5 k-points): 37 s on 16 vCPUs (AMD EPYC).", "r²SCAN+rVV10 single point with independent-particle optics (18 atoms, 81 k-points, 217 bands, k·p interpolation between the k-points): 61 s on 16 vCPUs (AMD EPYC).", "r²SCAN+rVV10 single point with independent-particle optics (18 atoms, 81 k-points, 1 k-point for the optics, 52 empty bands): 25 s on 16 vCPUs (AMD EPYC).", "Together these used 33 vCPU-minutes."]}}